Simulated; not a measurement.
{"formula": "LaPd2Ge2", "space_group": "I4/mmm", "property": "phonon spectrum", "method": {"name": "harmonic phonons by finite displacements in r²SCAN", "program": "The DFT code for the forces and phonopy 4.13 for the interpolation, with our own scripts for the force constants and sums", "known_error": "In our tests on crystals that r²SCAN makes metals without moments, the entropy at 298 K was typically 2% from the measured one and at worst 13% too low (13 crystals), the highest optical frequency at Γ, without any longitudinal shift, typically 4% and at worst 14% (14), and the zone's boundary wasn't tested."}, "notes": ["The force constants are from frozen waves at 10 distinct wavevectors, on a superlattice that is at least 12 Å across.", "The electrons are smeared by 0.15 eV, which weakens any anomaly that comes from the Fermi surface.", "The sums over the modes are given whether or not the crystal survives to each temperature, and leave out anharmonicity, thermal expansion and the electrons' part.", "The k-points can move a metal's low modes far: in our tests a denser mesh raised one by half in one metal, and made a large imaginary one real in another.", "An instability that the Fermi surface causes between the calculated wavevectors could be missed, as could a weak one to a uniform strain.", "The Debye temperature is that of a Debye spectrum with the same mean frequency, and can lie far from the usual one, which rests on the sound waves.", "The dispersion's lines are in the reciprocal axes of the conventional cell, and run from Γ up to the wave that doubles the primitive cell. A point with * is interpolated, which is least sure for the lowest branches, and can make a real mode imaginary.", "Wavevectors q are in the reciprocal axes of the conventional cell."], "caution": "The crystal's structure or ground state is in some doubt; see the notes after the results.", "structure": {"cell": {"a": 4.387, "c": 10.113}, "sites": [["La", "2a", 0, 0, 0], ["Pd", "4d", 0, 0.5, 0.25], ["Ge", "4e", 0, 0, 0.3758]], "relaxed_in": "r²SCAN", "starting_structure": "a calculated one from the Materials Project"}, "values": {"has_imaginary_modes": false, "highest_frequency_cm-1": 225, "optical_frequencies_at_gamma_cm-1": [49, 49, 103, 107, 107, 119, 169, 188, 188, 195, 195, 218], "frequencies_at_zone_boundary_cm-1": {"q = (1/2, 0, 1/2)": [28, 38, 65, 84, 87, 100, 100, 102, 120, 161, 178, 181, 186, 189, 215], "q = (0, 0, 1)": [53, 53, 64, 64, 87, 87, 94, 110, 116, 149, 185, 185, 196, 196, 225], "q = (1/2, 1/2, 0)": [61, 76, 83, 95, 95, 100, 109, 109, 121, 169, 172, 180, 181, 187, 199]}, "dispersion_cm-1": {"(ζ, 0, 0)": {"ζ = 0": [0, 0, 0, 49, 49, 103, 107, 107, 119, 169, 188, 188, 195, 195, 218], "ζ = 1/4*": [29, 42, 42, 71, 73, 96, 105, 110, 111, 165, 180, 186, 193, 194, 217], "ζ = 1/2": [33, 33, 65, 81, 88, 100, 102, 105, 120, 161, 181, 183, 185, 189, 213], "ζ = 3/4*": [44, 52, 60, 71, 87, 95, 96, 111, 119, 159, 177, 186, 192, 194, 219], "ζ = 1": [53, 53, 64, 64, 87, 87, 94, 110, 116, 149, 185, 185, 196, 196, 225]}, "(ζ, ζ, 0)": {"ζ = 0": [0, 0, 0, 49, 49, 103, 107, 107, 119, 169, 188, 188, 195, 195, 218], "ζ = 1/8*": [32, 34, 49, 49, 60, 98, 105, 112, 114, 167, 183, 187, 194, 195, 218], "ζ = 1/4": [58, 61, 63, 76, 83, 91, 103, 107, 115, 163, 177, 187, 190, 193, 213], "ζ = 3/8*": [67, 75, 81, 90, 92, 97, 98, 113, 114, 164, 177, 180, 187, 187, 204], "ζ = 1/2": [61, 76, 83, 95, 95, 100, 109, 109, 121, 169, 172, 180, 181, 187, 199]}, "(0, 0, ζ)": {"ζ = 0": [0, 0, 0, 49, 49, 103, 107, 107, 119, 169, 188, 188, 195, 195, 218], "ζ = 1/4*": [20, 20, 36, 51, 51, 104, 105, 105, 116, 168, 187, 187, 196, 196, 218], "ζ = 1/2": [38, 38, 55, 55, 68, 100, 100, 106, 110, 164, 186, 186, 197, 197, 219], "ζ = 3/4*": [50, 50, 60, 60, 90, 92, 92, 108, 109, 156, 185, 185, 197, 197, 223], "ζ = 1": [53, 53, 64, 64, 87, 87, 94, 110, 116, 149, 185, 185, 196, 196, 225]}}, "density_of_states": {"bin_width_cm-1": 20, "percent_of_modes": [0, 3, 9, 10, 19, 17, 2, 1, 12, 21, 6, 0]}, "mean_frequency_cm-1": 125, "mean_frequency_by_element_cm-1": {"La": 99, "Pd": 102, "Ge": 160}, "debye_temperature_of_the_mean_frequency_K": 240, "widest_gap_cm-1": 25, "branch_groups": [{"branches": 9, "range_cm-1": [0, 124], "kinetic_energy_percent": {"Pd": 52, "La": 32, "Ge": 15}}, {"branches": 6, "range_cm-1": [149, 225], "kinetic_energy_percent": {"Ge": 77, "Pd": 21}}], "zero_point_energy_meV_per_atom": 23.2, "vibrational_free_energy_meV_per_atom": {"50 K": 22, "100 K": 16, "200 K": -9, "298 K": -46, "600 K": -204, "1000 K": -472}, "vibrational_entropy_J_per_K_mol_atoms": {"50 K": 6.2, "100 K": 16.6, "200 K": 31.3, "298 K": 40.8, "600 K": 57.9, "1000 K": 70.6}, "isochoric_heat_capacity_J_per_K_mol_atoms": {"50 K": 10.8, "100 K": 18.8, "200 K": 23.1, "298 K": 24.1, "600 K": 24.7, "1000 K": 24.9}, "isochoric_specific_heat_at_298_K_J_per_g_K": 0.242, "mean_on_site_force_constant_N_per_m": {"La": 85, "Pd": 80, "Ge": 122}, "rms_displacement_along_one_axis_at_298_K_Å": {"La": 0.084, "Pd": 0.113, "Ge": 0.097}, "rms_displacement_along_one_axis_at_0_K_Å": {"La": 0.036, "Pd": 0.044, "Ge": 0.043}, "rms_displacement_by_axis_at_298_K_Å": {"La": {"c": 0.089, "perpendicular to c": 0.082}, "Pd": {"c": 0.095, "perpendicular to c": 0.12}, "Ge": {"c": 0.092, "perpendicular to c": 0.1}}}, "measured": ["Measured: Debye temperature 283 K (ThCr2Si2-type tetragonal, calorimetric, heat capacity).", "Measured: Debye temperature 291 K (ThCr2Si2-type, calorimetric, thermal relaxation calorimetry)."], "ground_state": {"method": "r²SCAN", "program": "dft", "energy_above_hull_meV_per_atom": 0, "magnetic_order": "none"}, "notes_on_the_results": {"notes": ["The zone's boundary is listed only where a wave doubles the cell. The softest mode there has 75% of its kinetic energy on Pd and 25% on Ge, and moves the atoms mostly perpendicular to c. Pd moves furthest.", "The remaining notes are on the crystal's structure and ground state.", "Learned potentials relaxed some other structures of this formula and put them higher, and DFT didn't calculate them, so one may still be lower."]}, "run_times": {"this_property": ["r²SCAN single point (5 atoms, 1,024 k-points): 11 s on 4 vCPUs (AMD EPYC).", "r²SCAN single point, 35 runs: from 15 s (5 atoms, 1,024 k-points) to 2.5 min (20 atoms, 256 k-points) on 16 vCPUs, summing to 36 min.", "phonopy, phonon spectrum and thermal properties from given force constants (5 atoms): 1 s on 4 vCPUs (Intel Xeon).", "phonopy, phonon density of states from given force constants (5 atoms): 1 s on 4 vCPUs (Intel Xeon).", "phonopy, phonon dispersion from given force constants (5 atoms): 1 s on 4 vCPUs (Intel Xeon).", "Together these used 9.6 vCPU-hours."]}}